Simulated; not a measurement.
{"material": "amorphous SiO₂/largely crystalline HfO₂ with an oxide layer of Ta, at 3.6×10¹⁴ cations/cm²", "family": "thinner and thicker dipole layers between amorphous silica and largely crystalline hafnia", "design": {"dopant": "Ta", "codopant": null, "share": 50, "cations": 4}, "added_cations_1e14_per_cm2": {"Ta": 3.63}, "method": "Learned potentials made this structure. NEP89 quenched the two films, and PET-MAD relaxed them, and then, with every mass set to 25 u, melted the middle of the stack at 5000 K, held it at 3200 K for 4.5 ps, cooled it to 1400 K in 9 ps and then to 100 K, and relaxed it. r²SCAN at 500 eV (PAW, Γ point, dipole correction) then relaxed it for up to 12 steps, towards 0.12 eV/Å. Atoms tagged 0 stayed where the potentials put them, and those tagged 2 moved as one body. The undoped stacks' and crystalline oxides' values were calculated beforehand in the DFT code, with the same PAW files. A threshold shift is the vacuum step of a blank, which is the same stack with a layer of HfO₂, less this stack's. The blank's layer has as many cations as this one. What HSE06 adds to the blank is taken from a blank with eight. No cell was tested for whether bonds still join the silica to the hafnia.", "check_against_measurements": "At this dose the method failed its check. With La, Al and Y, mean shifts from the blank were 0.165 V off, where predicting no shift gives 0.166, though the three came out in the measured order. From the stack with no layer, which wasn't the check's zero, they were 0.05 V off. The measured values were interpolated or scaled from other doses, and the other elements and quantities are unchecked at this one. Measured with Ta alone, in other stacks: about +0.1 V from a cap of unknown dose (Sato et al., VLSI Symposium 2008).", "limits": "There is no silicon channel, gate metal or fixed charge, and the layer was put at the interface by hand. The potentials have no explicit long-range electrostatics. PET-MAD's energies favour large dipoles more than r²SCAN's do, so it probably exaggerates differences between layers. The slab's free faces can set its gap. The melt's height is fixed by an assumed volume for each oxide, which the added thickness mostly repeats.", "note": "This is one small glass. Its step scatters from glass to glass by 0.6 to 1.2 V, depending on the layer, so only the mean of many is a prediction. A state's shares are as the DFT code divides it among the atoms, and another division would give other shares.", "zero_of_the_shifts": "The blank only adds HfO₂ to HfO₂, which should shift nothing, yet its vacuum step lies 0.21 ± 0.05 V from that of the stack with no layer, for an unknown cause. So the zero of these shifts is unsure by about that much, and those from the blank were mostly more negative than the measured ones.", "threshold_shift_of_all_cells_V": {"mean": -0.264, "standard_error": 0.068, "cells": 128, "mean_from_the_stack_with_no_layer": -0.051}, "r2SCAN": {"vacuum_step_hafnia_less_silica_eV": -0.655, "slab_gap_eV": 3.637, "highest_filled_state_shares": {"O": 0.96, "Si": 0.0, "Hf": 0.04, "Ta": 0.0}, "lowest_empty_state_shares": {"O": 0.37, "Si": 0.0, "Hf": 0.22, "Ta": 0.4}, "threshold_shift_V": -1.239, "largest_force_left_eV_per_angstrom": 0.12, "dopants": {"Ta": {"effective_coordination_number": 4.58, "oxygen_bond_angstrom": 1.911, "share_of_its_oxygens_on_Si": 0.0, "share_of_its_oxygens_on_Hf": 0.95}}, "Si_O_Si_bridges": 47, "oxygens_on_one_Si": 2, "O_O_bonds": 0}, "structure_from_the_learned_potentials": {"cell_angstrom": [10.5, 10.5, 28.0], "elements": "O O O Si O Si O Si O O O Si Si O Si O Si O O Si O O O Si Si O O O Si Si O Si O Si O Si O Si O Si O O Si O Si O O O O Si O O O O O O O O O O Si O Si O Si O O O O O Si O O O O O Hf O Hf Hf Hf Hf O O O O Hf O O Hf O O Hf O O Hf O O Hf O O O Hf O O O O Hf O Hf Hf O O O Hf O Hf O Hf O Hf O O Hf O O O O O O O O O O Hf Hf O Hf O Hf O O Hf O O O Ta O O Ta Ta O Ta O O O O O", "tags": "00010110010111000001011011011100011010101001101101001010110000110101000111112111221121212222221222112111212122122211121211122221211211212212211211111111111111", "positions_angstrom": [[5.747, 2.725, 7.576], [1.735, 3.892, 5.608], [0.318, 4.396, 7.754], [6.372, 2.974, 9.011], [6.294, 5.914, 7.436], [4.919, 3.625, 11.402], [1.351, 3.897, 10.304], [0.259, 4.372, 6.127], [9.318, 0.576, 5.346], [7.812, 5.562, 12.091], [5.131, 6.697, 5.34], [9.652, 8.711, 10.996], [0.572, 4.959, 9.323], [10.088, 9.98, 12.034], [8.843, 1.992, 6.006], [10.344, 5.91, 5.723], [7.461, 5.685, 8.538], [9.013, 8.357, 5.986], [1.593, 8.544, 7.71], [6.625, 9.043, 10.947], [6.5, 4.325, 5.385], [5.633, 9.023, 9.688], [8.54, 1.681, 12.025], [5.953, 2.95, 5.987], [1.6, 7.911, 9.184], [6.276, 7.756, 11.893], [3.918, 0.04, 8.573], [9.802, 5.407, 10.313], [9.394, 5.839, 11.876], [4.229, 8.96, 8.915], [9.634, 3.344, 5.516], [9.035, 6.769, 6.188], [1.346, 0.962, 8.378], [1.842, 3.172, 11.703], [6.017, 2.606, 12.086], [6.416, 5.857, 5.807], [0.322, 8.548, 9.94], [2.049, 9.017, 6.227], [6.976, 1.707, 9.826], [10.226, 0.905, 8.409], [6.912, 6.412, 9.857], [4.352, 7.884, 7.679], [3.193, 3.701, 6.336], [1.477, 6.302, 9.155], [6.493, 6.201, 11.419], [0.735, 9.336, 5.37], [3.007, 8.386, 9.848], [5.234, 5.212, 11.717], [9.304, 1.963, 7.575], [7.001, 1.484, 11.448], [8.743, 6.346, 7.76], [9.842, 10.011, 7.682], [9.27, 3.232, 14.806], [4.4, 3.028, 5.422], [8.182, 8.976, 10.414], [3.531, 5.275, 6.817], [5.127, 3.576, 9.808], [3.449, 2.984, 11.575], [7.236, 1.981, 5.671], [2.794, 10.474, 6.335], [9.833, 9.723, 6.082], [7.792, 6.409, 5.232], [9.963, 1.093, 11.506], [0.839, 1.844, 11.839], [3.943, 6.858, 6.443], [9.773, 0.922, 9.932], [7.516, 4.09, 8.855], [9.643, 7.481, 12.033], [2.828, 7.73, 5.629], [3.059, 2.506, 7.458], [2.815, 0.906, 7.687], [6.523, 10.456, 11.753], [1.602, 8.173, 16.69], [1.594, 10.305, 15.0], [6.675, 1.476, 14.968], [3.952, 2.147, 17.132], [0.389, 5.699, 22.337], [5.501, 4.388, 14.292], [8.078, 0.906, 18.912], [0.952, 6.174, 17.394], [2.14, 8.363, 21.232], [7.388, 5.7, 22.337], [9.32, 9.895, 19.023], [3.638, 1.898, 14.634], [7.39, 6.952, 20.754], [5.376, 8.512, 19.045], [9.138, 8.363, 21.235], [5.656, 3.093, 19.177], [7.387, 4.228, 20.95], [5.636, 3.112, 21.239], [0.388, 9.478, 20.95], [9.137, 4.552, 22.764], [7.39, 0.447, 22.343], [7.386, 1.701, 20.762], [3.906, 10.036, 16.171], [0.388, 0.446, 22.344], [5.643, 9.8, 22.765], [2.138, 4.55, 22.767], [0.077, 9.194, 14.066], [1.336, 0.585, 17.707], [7.391, 9.48, 20.946], [10.484, 4.46, 17.498], [4.044, 6.977, 18.678], [6.387, 0.566, 18.069], [5.633, 1.744, 22.716], [7.304, 8.927, 16.73], [2.137, 6.992, 22.705], [7.174, 4.342, 18.47], [5.638, 6.995, 22.707], [3.887, 5.699, 22.335], [3.91, 3.792, 18.386], [3.885, 4.226, 20.947], [9.136, 9.798, 22.768], [9.14, 1.742, 22.716], [0.542, 4.238, 14.592], [9.936, 7.613, 17.715], [0.387, 2.612, 18.045], [2.136, 1.74, 22.718], [5.272, 2.836, 15.539], [5.636, 4.554, 22.761], [2.892, 8.408, 15.238], [2.082, 3.079, 19.033], [4.09, 7.005, 14.269], [2.136, 3.109, 21.242], [0.388, 6.951, 20.752], [3.889, 6.952, 20.752], [2.141, 9.797, 22.763], [2.202, 8.305, 19.129], [9.141, 6.993, 22.709], [9.14, 1.419, 17.167], [5.346, 5.484, 18.709], [0.388, 1.699, 20.76], [1.245, 2.615, 16.057], [6.892, 3.399, 16.792], [9.136, 3.111, 21.241], [0.674, 9.288, 18.294], [3.885, 1.7, 20.76], [5.641, 8.363, 21.233], [7.93, 5.994, 17.695], [3.89, 0.447, 22.343], [3.893, 9.479, 20.949], [8.896, 2.928, 19.097], [5.508, 9.492, 17.35], [0.388, 4.226, 20.95], [10.153, 5.188, 13.084], [1.345, 5.748, 15.544], [8.488, 1.689, 15.395], [4.479, 7.518, 16.724], [9.482, 7.891, 15.064], [8.307, 7.409, 16.492], [2.585, 1.184, 15.965], [1.672, 8.177, 13.695], [5.163, 5.938, 15.296], [6.92, 6.618, 15.35], [2.624, 5.582, 18.327], [9.384, 0.332, 14.542], [1.778, 3.788, 13.175], [4.342, 4.598, 16.485]]}, "structure_after_r2SCAN": {"cell_angstrom": [10.5, 10.5, 28.0], "elements": "O O O Si O Si O Si O O O Si Si O Si O Si O O Si O O O Si Si O O O Si Si O Si O Si O Si O Si O Si O O Si O Si O O O O Si O O O O O O O O O O Si O Si O Si O O O O O Si O O O O O Hf O Hf Hf Hf Hf O O O O Hf O O Hf O O Hf O O Hf O O Hf O O O Hf O O O O Hf O Hf Hf O O O Hf O Hf O Hf O Hf O O Hf O O O O O O O O O O Hf Hf O Hf O Hf O O Hf O O O Ta O O Ta Ta O Ta O O O O O", "tags": "00010110010111000001011011011100011010101001101101001010110000110101000111112111221121212222221222112111212122122211121211122221211211212212211211111111111111", "positions_angstrom": [[5.747, 2.725, 7.576], [1.735, 3.892, 5.608], [0.318, 4.396, 7.754], [6.353, 2.991, 9.015], [6.294, 5.914, 7.436], [4.879, 3.671, 11.395], [1.301, 3.924, 10.326], [0.259, 4.372, 6.127], [9.318, 0.576, 5.346], [7.765, 5.545, 12.06], [5.131, 6.697, 5.34], [9.623, 8.742, 10.985], [0.542, 4.973, 9.324], [10.015, 10.016, 12.034], [8.843, 1.992, 6.006], [10.344, 5.91, 5.723], [7.461, 5.685, 8.538], [9.013, 8.357, 5.986], [1.593, 8.544, 7.71], [6.616, 9.074, 10.939], [6.5, 4.325, 5.385], [5.62, 9.034, 9.685], [8.499, 1.734, 11.995], [5.953, 2.95, 5.987], [1.583, 7.928, 9.195], [6.279, 7.783, 11.882], [3.918, 0.04, 8.573], [9.743, 5.416, 10.268], [9.341, 5.849, 11.835], [4.22, 8.959, 8.916], [9.634, 3.344, 5.516], [9.035, 6.769, 6.188], [1.346, 0.962, 8.378], [1.793, 3.209, 11.735], [5.969, 2.638, 12.076], [6.416, 5.857, 5.807], [0.323, 8.601, 9.951], [2.049, 9.017, 6.227], [6.934, 1.718, 9.826], [10.226, 0.905, 8.409], [6.901, 6.433, 9.838], [4.352, 7.884, 7.679], [3.193, 3.701, 6.336], [1.435, 6.324, 9.157], [6.469, 6.228, 11.399], [0.735, 9.336, 5.37], [3.0, 8.386, 9.846], [5.191, 5.263, 11.675], [9.304, 1.963, 7.575], [6.958, 1.514, 11.448], [8.743, 6.346, 7.76], [9.842, 10.011, 7.682], [9.135, 3.362, 14.811], [4.4, 3.028, 5.422], [8.162, 9.028, 10.383], [3.531, 5.275, 6.817], [5.105, 3.602, 9.798], [3.403, 3.056, 11.577], [7.236, 1.981, 5.671], [2.794, 10.474, 6.335], [9.833, 9.723, 6.082], [7.792, 6.409, 5.232], [9.92, 1.125, 11.5], [0.799, 1.866, 11.84], [3.943, 6.858, 6.443], [9.762, 0.938, 9.924], [7.516, 4.09, 8.855], [9.566, 7.486, 11.974], [2.828, 7.73, 5.629], [3.059, 2.506, 7.458], [2.815, 0.906, 7.687], [6.495, 10.482, 11.752], [1.414, 8.301, 16.614], [1.449, 10.438, 14.986], [6.527, 1.57, 14.913], [3.82, 2.243, 17.111], [0.237, 5.833, 22.288], [5.347, 4.482, 14.248], [7.912, 1.012, 18.878], [0.795, 6.283, 17.372], [1.988, 8.498, 21.184], [7.235, 5.834, 22.288], [9.164, 10.013, 18.988], [3.516, 1.977, 14.607], [7.237, 7.086, 20.705], [5.21, 8.628, 19.0], [8.986, 8.497, 21.187], [5.518, 3.202, 19.124], [7.234, 4.362, 20.901], [5.483, 3.246, 21.19], [0.235, 9.612, 20.901], [8.984, 4.686, 22.716], [7.237, 0.582, 22.294], [7.234, 1.836, 20.713], [3.758, 10.131, 16.141], [0.236, 0.581, 22.295], [5.49, 9.934, 22.716], [1.986, 4.684, 22.718], [-0.062, 9.327, 14.096], [1.187, 0.694, 17.682], [7.238, 9.615, 20.897], [10.362, 4.555, 17.462], [3.904, 7.065, 18.639], [6.234, 0.666, 18.012], [5.481, 1.878, 22.667], [7.161, 9.01, 16.72], [1.984, 7.126, 22.656], [7.044, 4.426, 18.412], [5.486, 7.129, 22.658], [3.734, 5.834, 22.286], [3.765, 3.885, 18.358], [3.732, 4.361, 20.898], [8.984, 9.933, 22.719], [8.987, 1.876, 22.667], [0.446, 4.298, 14.603], [9.764, 7.722, 17.671], [0.24, 2.704, 18.035], [1.983, 1.874, 22.669], [5.137, 2.931, 15.496], [5.483, 4.688, 22.712], [2.748, 8.513, 15.197], [1.935, 3.198, 18.994], [3.906, 7.081, 14.213], [1.984, 3.244, 21.193], [0.235, 7.085, 20.703], [3.736, 7.086, 20.703], [1.988, 9.932, 22.714], [2.04, 8.401, 19.064], [8.988, 7.127, 22.66], [8.987, 1.509, 17.144], [5.216, 5.592, 18.663], [0.236, 1.834, 20.711], [1.128, 2.719, 16.041], [6.793, 3.446, 16.74], [8.984, 3.246, 21.192], [0.514, 9.393, 18.254], [3.733, 1.835, 20.711], [5.488, 8.498, 21.184], [7.81, 6.042, 17.592], [3.738, 0.581, 22.294], [3.74, 9.614, 20.9], [8.743, 3.046, 19.048], [5.362, 9.592, 17.317], [0.236, 4.361, 20.901], [10.117, 5.202, 13.027], [1.192, 5.857, 15.521], [8.325, 1.829, 15.393], [4.311, 7.61, 16.674], [9.311, 7.98, 15.0], [8.147, 7.494, 16.424], [2.464, 1.285, 15.953], [1.52, 8.329, 13.646], [4.988, 6.035, 15.252], [6.729, 6.746, 15.284], [2.481, 5.685, 18.272], [9.24, 0.481, 14.525], [1.715, 3.796, 13.216], [4.219, 4.68, 16.46]]}, "run_times": ["melt and quench of 2 cells with the learned potential PET-MAD, 64 runs (158 atoms): 1,997 to 5,531 s each on 4 vCPUs (AMD EPYC, Intel Xeon).", "r²SCAN relaxation, 128 runs (158 atoms): 118 to 1,079 s each on 16 vCPUs (AMD EPYC, Intel Xeon).", "HSE06 single point, 4 runs (158 atoms): 459 to 984 s each on 16 vCPUs (AMD EPYC, Intel Xeon)."]}